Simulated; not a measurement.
{"formula": "Ca3MoN4", "space_group": "Pmn2_1", "property": "Pockels effect", "method": {"name": "r²SCAN perturbation theory for χ⁽²⁾, the Raman tensors, the Born charges and the vibrations at Γ, in a clamped cell at 0 K and at low optical frequency", "program": "The DFT code, with our own scripts for combining those by Veithen, Gonze and Ghosez's formula", "known_error": "In our tests on ten bulk crystals with gaps over 1.5 eV in r²SCAN, a main entry was typically 16% from the measured one and 0.6 to 1.3 times it, but three or four times off against films of AlN and GaN, and other entries were rougher."}, "notes": ["r is in Voigt's notation, with x, y and z along a, b and c. Symmetry gives the entries that aren't listed, and all change sign in the inverted crystal.", "Each largest value is over all polarisations of the light and directions of the field. The field's sense, which isn't given, is the one that makes r positive, and its parts' signs follow that.", "A field E changes the refractive index n by −n³rE/2.", "The remaining notes are on the crystal's structure and ground state.", "The gap in r²SCAN is typically 20 to 30% too narrow, by our tests."], "values": {"largest_r_pm_per_V": 1.64, "largest_n3r_pm_per_V": 18.4, "largest_n3r_over_the_permittivity_along_the_field_pm_per_V": 1.44, "of_the_largest_r": {"light_polarised": "along c", "field": "along c", "electrons_part_pm_per_V": 0.74, "ions_part_pm_per_V": 0.91, "clamped_permittivity_along_the_field": 12.8, "vibrations_that_give_most": [{"frequency_cm-1": 205, "part_pm_per_V": 2.03, "kinetic_energy": "60% on Ca, 28% on Mo and 13% on N"}, {"frequency_cm-1": 699, "part_pm_per_V": -0.82, "kinetic_energy": "87% on N and 13% on Mo"}, {"frequency_cm-1": 391, "part_pm_per_V": -0.4, "kinetic_energy": "74% on N and 21% on Mo"}]}, "r_pm_per_V": {"r33": 1.64, "r13": -1.33, "r23": -0.95, "r51": -0.78, "r42": -0.2}, "electrons_parts_pm_per_V": {"r33": 0.74, "r13": -0.54, "r23": -0.33, "r51": -0.54, "r42": -0.32}, "ions_parts_pm_per_V": {"r33": 0.91, "r13": -0.79, "r23": -0.62, "r51": -0.24, "r42": 0.11}, "refractive_indices_for_light_polarised": {"along a": 2.245, "along b": 2.202, "along c": 2.238}}, "structure": {"cell": {"a": 7.644, "b": 6.61, "c": 5.173}, "sites": [["Ca", "2a", 0, 0.1512, 0], ["Ca", "4b", 0.2436, 0.3276, 0.5], ["Mo", "2a", 0, 0.8241, 0.4552], ["N", "2a", 0, 0.1041, 0.5291], ["N", "2a", 0, 0.8205, 0.1031], ["N", "4b", 0.2113, 0.6876, 0.5335]], "relaxed_in": "r²SCAN", "starting_structure": "a calculated one from the Open Quantum Materials Database"}, "ground_state": {"method": "r²SCAN", "program": "dft", "energy_above_hull_meV_per_atom": 0, "magnetic_order": "none"}, "notes_on_the_results": {"notes": ["The electrons' response keeps r²SCAN's own gap, which is about 3.0 eV on its k-mesh, though a mesh can miss the band edges. The cell is clamped, as above its acoustic resonances, so the part that a piezoelectric strain adds is left out.", "The product n³r is largest for about the same light and field as r.", "The ratio of n³r to the clamped permittivity along the field is largest for about the same light and field as r."]}, "run_times": {"this_property": ["r²SCAN DFPT Raman tensors and χ⁽²⁾ with their ground state (16 atoms, 60 k-points, further k-points of its own for the field's response): 95 s on 16 vCPUs (Intel Xeon).", "r²SCAN DFPT Γ-point phonons, permittivity and Born charges with their ground state (16 atoms, 60 k-points, further k-points of its own for the field's response): 42 s on 16 vCPUs (AMD EPYC).", "Together these used 37 vCPU-minutes."]}}